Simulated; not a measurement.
{"formula": "LaCdAsO", "space_group": "P4/nmm", "property": "refractive index and optical absorption", "method": {"name": "r²SCAN by independent particles, moved to HSE06's gap, without excitons, local fields, phonons or spin–orbit coupling", "program": "dft", "known_error": "In our tests on 54 crystals with direct gaps over 1.2 eV, it missed the refractive index measured below the gap by 3% on average, while Abbe numbers were about a quarter too high, and absorption near the edge was often only half the measured."}, "notes": ["r²SCAN misplaces the f levels of La, so the transitions from or to them are unreliable.", "The onsets share the error of HSE06's gap. In our tests on 150 semiconductors to which it gave 1 to 4 eV, HSE06 missed the measured gap by 0.3 eV on average, and was up to about 1 eV too narrow in ionic ones.", "The remaining notes are on the crystal's structure and ground state.", "The gap in r²SCAN is typically 20 to 30% too narrow, by our tests."], "caution": "Some of these results are doubtful; see the notes after them.", "structure": {"origin_choice": 2, "cell": {"a": 4.229, "c": 9.303}, "sites": [["La", "2c", 0.25, 0.25, 0.3758], ["Cd", "2a", 0.75, 0.25, 0], ["As", "2c", 0.25, 0.25, 0.8095], ["O", "2b", 0.75, 0.25, 0.5]], "relaxed_in": "r²SCAN", "starting_structure": "a calculated one, made by putting other elements into a structure from the Materials Project or the Crystallography Open Database and relaxing it with the learned potential PET-OMat"}, "values": {"refractive_index_at_long_wavelengths": 3.05, "electronic_permittivity": 9.28, "refractive_index_at_589_nm": 3.6, "refractive_index_at_589_nm_by_polarisation": {"across c": 3.68, "along c": 3.43}, "birefringence_at_long_wavelengths": 0.066, "birefringence_at_589_nm": 0.258, "abbe_number": null, "onset_of_direct_absorption_at_1_per_μm_eV": 1.9, "onset_above_band_gap_eV": 0.05, "onset_of_direct_absorption_at_10_per_μm_eV": 2.52, "direct_absorption_at_589_nm_per_μm": 2.5, "efficiency_of_an_ideal_solar_cell_0.5_μm_thick_by_direct_absorption_percent": 23.7}, "ground_state": {"method": "r²SCAN", "program": "dft", "energy_above_hull_meV_per_atom": 0, "magnetic_order": "none"}, "notes_on_the_results": {"notes": ["Every transition is moved up by 0.25 eV, which makes the least direct gap 1.84 eV, as in HSE06. That is also its band gap.", "The transition across r²SCAN's least direct gap, at Γ, is allowed: its Kane energy 2|p|²/m is 4.59 eV, as a mean over polarisations (6.9 across c and 0.00 along c). That is summed over the 2 transitions within about 0.03 eV of the lowest.", "Some polarisation reaches 1 per μm at 1.87 eV, and at 2.47 eV all of them do, a spread of 0.60 eV. By axis, it is first reached at 1.87 eV across c and 2.47 eV along c.", "Up to 9 eV, the mean ε₂, smoothed by 0.1 eV, has peaks of 7.0 at 2.8 eV and 26 at 3.8 eV.", "Light of 589 nm lies above the direct gap, so the index there is the real part of a complex one, which we haven't tested and which can change fast with the wavelength. The mean index rises by 0.5715 from 656 to 486 nm, for an Abbe number of 4.6, which doesn't count, since the crystal absorbs at or near those wavelengths.", "Sunlight (AM1.5G) offers 18.4 mA/cm² above the band gap of 1.84 eV, of which a film 500 nm thick on a mirror, with no reflection at its front, absorbs 16.7. With only the radiative loss of a perfect absorber with that gap, a film's efficiency would be 23.7%.", "Spin–orbit coupling, which is left out, narrows the band gap by 0.10 eV, and may move the onsets by as much."]}, "run_times": {"this_property": ["HSE06 single point with band energies (8 atoms, 64 k-points, bands at 2 k-points): 19 s on 16 vCPUs (AMD EPYC).", "r²SCAN single point with independent-particle optics (8 atoms, 100 k-points, 50-point k-mesh for the optics, 109 bands, k·p interpolation between the k-points): 47 s on 4 vCPUs (Intel Xeon).", "r²SCAN single point with independent-particle optics (8 atoms, 100 k-points, 1 k-point for the optics, 38 empty bands): 14 s on 4 vCPUs (Intel Xeon).", "Together these used 9.1 vCPU-minutes."]}}